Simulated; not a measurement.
{"film": "amorphous La₂Si₂O₇", "guest": "Mg", "charge": "+2", "method": "Plane-wave PAW DFT in our DFT code, at Γ, in fixed periodic cells with one added atom of the guest. Many starts were proposed by a learned potential, and r²SCAN found every structure here, with a cutoff of 330 eV, coarse grids and a held total spin. Energies are single points at those structures, with a free spin and the program's search for lower electronic states, in r²SCAN, r²SCAN+rVV10 and PBEsol at 570 eV, and in HSE06 and DD-PBE0 at 510 eV. (The cutoffs are smooth, and the program's warnings quote their upper ends, 10% higher.) Another method may prefer another site, spin or path than r²SCAN's. DD-PBE0 is PBE0 with 1/ε∞ of exact exchange, here 0.31. A full shell with a wide gap was tested for a magnetic state only in r²SCAN. There is no spin–orbit coupling, and no thermal or zero-point term. A cell's highest filled and lowest empty Kohn–Sham levels are given where they lie at the guest, shifted for its images, which can put them outside the gap.", "cells": "The film is modelled by 6 periodic cells, with no surface, which were chosen from 8 for a low energy, a wide gap and few dangling bonds. First the learned potential PET-MAD-S 1.6 quenched them from the melt at a median rate of about 70 K/ps, with springs to keep hot anions from pairing. r²SCAN, in an earlier build of our DFT code, then aged each by keeping whichever of over 100 local disturbances lowered it, and r²SCAN+rVV10 relaxed it to zero stress. This record uses 2 of them.", "check_against_measurements": "This film and charge haven't been checked. In the method's main check, which it missed, singly charged ions' barriers in SiO₂ and As₂Se₃ were about a quarter too low. Six looser comparisons were from 56% too low to 31% too high, and four disputed or doubtful measurements were missed by factors of 2 to 9.", "known_errors": "Cells' barriers scatter by a median 21% of their mean. A missed chain leaves a barrier too high, and a missed site too low. Searched twice as hard from another seed, 11 barriers under 2.8 eV moved by a mean of 7% (37% at worst). Higher ones are usually too high: 11 moved by a mean of 12% (39% at worst), mostly downwards. The RPA, at r²SCAN's structures, differed from 113 full shells' barriers by a mean of 4%, and VASP's r²SCAN from 14 barriers by 1%. In cells four times as large, 9 barriers at charge +1 moved by a mean of 1.4%, and 3 other saddles weren't found again. Real films have rarer and deeper traps, and other defects, than a few small cells do.", "film_alone": {"atoms_in_a_cell": {"La": 20, "O": 70, "Si": 20}, "density_g_per_cm3": 4.71, "r²SCAN_permittivity_at_Γ_as_a_median_of_three_cells": {"static": 13.55, "optical": 3.24}, "gap_at_Γ_eV": {"r²SCAN": 4.78, "r²SCAN+rVV10": 4.72, "PBEsol": 4.19, "HSE06": 6.01, "DD-PBE0": 7.32}}, "definitions": "A cell's barrier is the highest top on the lowest chain of hops found that takes the guest from its lowest site to a site at least 10 Å away, and counts from the lowest site. The search, in r²SCAN, pulled the guest from the low sites in many directions, ran elastic bands between some of them, converged the saddles that mattered, and relaxed to both sides of each. The other methods were run only at the first site and r²SCAN's one or two highest tops, so they can miss their own highest. It's that atom's own barrier, with no field and no other defect. The charge is the whole cell's, and the barrier has no correction for its images. The film's strain energy is that of its atoms as they stand, with the guest taken away, over the untouched film. Its lasting change compares the last site with the first, each emptied and relaxed. Two of the film's atoms count as bonded up to 0.33 Å over their covalent radii's sum, unless both are Si, Ge, B or P and they share two or more N, O or C neighbours. A bond is listed as broken or made only if their distance also changes by over 0.5 Å, and a metal's contacts with metals, Si or Ge aren't listed.", "this_charge's_mean_energy_over_the_stablest_at_mid-gap_eV": {"r²SCAN": 0.0, "HSE06": 0.0}, "methods_spread_percent_of_r²SCAN's": 10, "methods_agree_on_the_cells'_order": true, "by_cell": {"cell 1": {"search": "4 paths that a learned potential proposed, 322 pulls and 7 bands met 168 sites and 46 converged saddles, in 15,097 force calls, of which the last 3,876 gained little or nothing.", "r²SCAN": {"lowest_site": {"film's_bonds_changed": {"broken": {"La–O": 25}, "made": {"La–O": 24}}, "neighbours_Å": "O 2.04, O 2.09, O 2.13, O 2.14, O 2.19, O 2.22", "guest's_Bader_charge_e": 1.77, "cell's_moment_μB": 0, "film's_strain_energy_eV": 2.75}, "highest_top": {"distance_from_the_lowest_site_Å": 7.6, "film's_bonds_changed_since_then": {"broken": {"La–O": 6}, "made": {"La–O": 7}}, "neighbours_Å": "O 1.90, O 1.94, O 1.94", "guest's_Bader_charge_e": 1.75, "cell's_moment_μB": 0, "film's_strain_energy_eV": 3.23, "atoms_within_3.6_Å_of_the_guest_xyz": "O 1.20 0.03 1.47; O -1.80 0.71 0.04; O 1.02 -0.43 -1.59; O 0.78 2.37 -1.29; Si -2.47 0.76 1.55; La -0.95 1.05 -2.71; O -1.02 -2.67 1.16; Si 2.76 -0.56 1.32; Si 2.66 -0.47 -1.61; O -1.89 -0.41 2.49; O -1.36 -1.45 -2.47; O 3.32 -0.20 -0.14; La 0.46 -1.85 2.95; Si -0.20 3.47 -0.67; O -0.27 3.44 0.96"}, "hops": [{"top_eV": 2.69, "neighbours_at_the_top_Å": "O 1.92, O 1.95, O 2.02, O 2.02", "next_site_eV": 0.95, "neighbours_there_Å": "O 2.09, O 2.14, O 2.15, O 2.16, O 2.37, O 2.37", "guest_moves_Å": 5.5, "film's_largest_move_Å": 1.0, "lesser_sites_passed": 5}, {"top_eV": 2.7, "neighbours_at_the_top_Å": "O 1.94, O 1.95, O 2.03, O 2.11, O 2.25", "next_site_eV": 1.4, "neighbours_there_Å": "O 1.90, O 1.96, O 2.09, O 2.09, O 2.19", "guest_moves_Å": 4.1, "film's_largest_move_Å": 2.5, "lesser_sites_passed": 3}, {"top_eV": 2.09, "neighbours_at_the_top_Å": "O 1.94, O 2.01, O 2.04, O 2.06, O 2.35", "next_site_eV": 1.7, "neighbours_there_Å": "O 1.99, O 2.02, O 2.06, O 2.09, O 2.18", "guest_moves_Å": 0.4, "film's_largest_move_Å": 2.8, "lesser_sites_passed": 1}, {"top_eV": 2.8, "neighbours_at_the_top_Å": "O 1.90, O 1.94, O 1.94", "next_site_eV": 2.11, "neighbours_there_Å": "O 1.95, O 2.00, O 2.00, O 2.00", "guest_moves_Å": 3.0, "film's_largest_move_Å": 2.3, "lesser_sites_passed": 1}, {"top_eV": 2.57, "neighbours_at_the_top_Å": "O 1.96, O 1.97, O 2.03, O 2.42", "next_site_eV": 1.9, "neighbours_there_Å": "O 1.97, O 2.02, O 2.06, O 2.11, O 2.40", "guest_moves_Å": 2.0, "film's_largest_move_Å": 1.3, "lesser_sites_passed": 1}, {"top_eV": 2.24, "neighbours_at_the_top_Å": "O 1.94, O 2.00, O 2.04, O 2.05", "next_site_eV": 1.42, "neighbours_there_Å": "O 1.99, O 2.08, O 2.09, O 2.18, O 2.19", "guest_moves_Å": 1.5, "film's_largest_move_Å": 1.6, "lesser_sites_passed": 1}], "film's_bonds_changed_at_the_end": {"broken": {"La–O": 10}, "made": {"La–O": 12}}, "lasting_change_in_the_film_eV": 1.43}}, "cell 2": {"search": "4 paths that a learned potential proposed, 179 pulls and 4 bands met 109 sites and 23 converged saddles, in 8,487 force calls, of which the last 5,148 gained little or nothing.", "r²SCAN": {"lowest_site": {"film's_bonds_changed": {"broken": {"La–O": 24}, "made": {"La–O": 22, "Si–O": 1}}, "neighbours_Å": "O 1.90, O 2.03, O 2.10, O 2.13, O 2.19", "guest's_Bader_charge_e": 1.75, "cell's_moment_μB": 0, "film's_strain_energy_eV": 2.32, "atoms_within_3.6_Å_of_the_guest_xyz": "O 1.60 0.99 -0.29; O -0.12 -0.34 2.00; O -1.21 1.57 -0.71; O -0.38 -0.55 -2.02; O 0.94 -1.95 0.28; Si 0.25 -1.93 1.76; O -2.55 -0.73 -0.65; Si -2.72 0.93 -0.51; Si -1.73 -1.42 -1.91; Si 2.89 0.39 -1.10; La 0.44 1.76 -2.79; O 2.28 -0.14 -2.51; La 1.38 -2.47 -2.10; O -1.10 -2.80 1.88; O -1.21 -2.94 -1.68"}, "highest_top": {"distance_from_the_lowest_site_Å": 7.0, "film's_bonds_changed_since_then": {"broken": {"La–O": 25, "Si–O": 1}, "made": {"La–O": 24}}, "neighbours_Å": "O 1.89, O 1.93, O 2.60, La 3.03", "guest's_Bader_charge_e": 1.78, "cell's_moment_μB": 0, "lowest_empty_level": {"over_the_film's_valence_edge_eV": 3.9, "share_on_the_guest": 0.28}, "film's_strain_energy_eV": 2.84, "atoms_within_3.6_Å_of_the_guest_xyz": "O -0.81 0.46 1.64; O 1.81 0.67 -0.16; O 1.04 -2.27 -0.73; O -2.66 0.15 -0.26; O 1.10 -0.90 2.37; Si -0.56 -0.78 2.66; O -0.24 1.18 -2.57; La 1.03 -0.89 -2.71; O -1.22 -2.12 2.04; O -1.29 -2.10 -2.30; Si 2.99 1.37 -0.99; La 1.90 1.89 2.35"}, "hops": [{"top_eV": 2.32, "neighbours_at_the_top_Å": "O 1.91, O 2.09, O 2.26, O 2.53, O 2.58", "next_site_eV": 0.73, "neighbours_there_Å": "O 1.93, O 1.99, O 2.02, O 2.03, O 2.10", "guest_moves_Å": 2.5, "film's_largest_move_Å": 1.7, "lesser_sites_passed": 2}, {"top_eV": 1.87, "top_is": "the highest point of a pull or a band, as no saddle converged", "neighbours_at_the_top_Å": "O 1.90, O 1.95, O 2.05, O 2.06, O 2.49", "next_site_eV": 0.77, "neighbours_there_Å": "O 1.93, O 1.96, O 2.05, O 2.08, O 2.10", "guest_moves_Å": 1.7, "film's_largest_move_Å": 1.8, "lesser_sites_passed": 4}, {"top_eV": 2.66, "neighbours_at_the_top_Å": "O 1.97, O 2.05, O 2.12, O 2.14, O 2.59", "next_site_eV": 0.94, "neighbours_there_Å": "O 2.00, O 2.01, O 2.02, O 2.03, O 2.33", "guest_moves_Å": 4.4, "film's_largest_move_Å": 1.7, "lesser_sites_passed": 1}, {"top_eV": 1.67, "neighbours_at_the_top_Å": "O 1.89, O 1.94, O 2.00, O 2.37, O 2.65", "next_site_eV": 1.22, "neighbours_there_Å": "O 1.91, O 2.01, O 2.05, O 2.10, O 2.37", "guest_moves_Å": 2.7, "film's_largest_move_Å": 1.0, "lesser_sites_passed": 2}, {"neighbours_at_the_top_Å": "O 1.89, O 1.93, O 2.60, La 3.03", "next_site_eV": 1.97, "neighbours_there_Å": "O 1.98, O 2.04, O 2.15, O 2.23, O 2.66", "guest_moves_Å": 2.7, "film's_largest_move_Å": 0.7}, {"top_eV": 2.84, "neighbours_at_the_top_Å": "O 1.92, O 1.94, O 2.04, O 2.35", "next_site_eV": 2.0, "neighbours_there_Å": "O 2.05, O 2.09, O 2.11, O 2.14, O 2.15, O 2.37", "guest_moves_Å": 2.9, "film's_largest_move_Å": 1.4}], "film's_bonds_changed_at_the_end": {"broken": {"La–O": 27, "Si–O": 1}, "made": {"La–O": 24}}, "lasting_change_in_the_film_eV": 0.32}}}, "doubts": ["Some of these results are doubtful; see the notes after them."], "notes_on_the_results": {"doubts": ["In cell 1 the guest leaves the film damaged, so a lower way probably exists, which may be a collective one."]}, "run_times": ["further relaxations at one charge, in r²SCAN at the searches' cutoff, in our DFT code, 2 runs (111 atoms): 2,260 to 2,533 s each on 8 vCPUs (Intel Xeon).", "a stretch of the search for hops, in r²SCAN at the searches' cutoff, in our DFT code, 8 runs (111 atoms): 769 to 8,901 s each on 16 vCPUs (AMD EPYC, AMD EPYC 9755, Intel Xeon).", "searches for saddles and their ends with a learned potential, and not DFT, 4 runs (111 atoms): 582 to 742 s each on one shared H100.", "saddles from proposed paths, in r²SCAN at the searches' cutoff, in our DFT code, 2 runs (111 atoms): 3,375 to 3,725 s each on 8 vCPUs (AMD EPYC, Intel Xeon).", "single points in r²SCAN, with the search for lower states, in our DFT code, 8 runs (110 to 111 atoms): 48 to 498 s each on 8 vCPUs (AMD EPYC, AMD EPYC 9755).", "single points in r²SCAN, then r²SCAN+rVV10, then PBEsol, with the search for lower states, in our DFT code, 6 runs (111 atoms): 112 to 252 s each on 8 vCPUs (AMD EPYC, AMD EPYC 9755, Intel Xeon).", "single points in HSE06, then DD-PBE0, with the search for lower states, in our DFT code, 6 runs (111 atoms): 16 to 18 s each on one H100.", "relaxations of the film with the guest taken out, in r²SCAN at the searches' cutoff, in our DFT code, 2 runs (110 atoms): 680 to 1,505 s each on 4 vCPUs (AMD EPYC 9755, Intel Xeon)."]}